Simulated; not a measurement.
{"formula": "Ba2AuSb", "space_group": "Fm-3m", "property": "dielectric response", "method": {"name": "r²SCAN perturbation theory for the field, and r²SCAN+rVV10 finite displacements for the vibrations, at 0 K", "program": "dft"}, "notes": ["In our tests on crystals that have gaps under 1.5 eV and no Pb or Bi, the electronic permittivity was up to 40% off.", "The indices and the reflectance, at normal incidence, hold well below the gap and above the vibrations, and the polarisability is by Clausius and Mossotti's relation.", "The listed frequencies are harmonic, at Γ and transverse, with each degenerate set given once. Stability away from Γ wasn't calculated.", "The values leave out spin–orbit coupling.", "The remaining notes are on the crystal's structure and ground state.", "Without spin–orbit coupling, a narrow gap in r²SCAN+rVV10 of a compound of Sb, Te, Hg or Tl can be too wide as well as too narrow."], "caution": "Some of these results are doubtful; see the notes after them.", "values": {"static_permittivity": 26.0, "electronic_permittivity": 15.3, "ionic_permittivity": 10.6, "refractive_index": 3.91, "principal_refractive_indices": [3.915, 3.915, 3.915], "birefringence": 0.0, "reflectance_below_the_gap": 0.352, "electronic_polarisability_Å3_per_formula_unit": 27.2, "static_permittivity_tensor": [[26.0, 0, 0], [0, 26.0, 0], [0, 0, 26.0]], "electronic_permittivity_tensor": [[15.3, 0, 0], [0, 15.3, 0], [0, 0, 15.3]], "born_charges_e": [{"site": "Ba", "mean": 2.74}, {"site": "Au", "mean": -1.01}, {"site": "Sb", "mean": -4.47}], "infrared_active_frequencies_cm-1": [43, 103], "permittivity_that_each_adds": [1.44, 9.21], "other_optical_frequencies_cm-1": [88], "highest_polar_longitudinal_frequency_cm-1": 130}, "structure": {"cell": {"a": 8.199}, "sites": [["Ba", "8c", 0.25, 0.25, 0.25], ["Au", "4a", 0, 0, 0], ["Sb", "4b", 0.5, 0.5, 0.5]], "relaxed_in": "r²SCAN+rVV10", "starting_structure": "a calculated one from the Open Quantum Materials Database"}, "ground_state": {"method": "r²SCAN+rVV10", "program": "dft", "energy_above_hull_meV_per_atom": 13, "magnetic_order": "none"}, "notes_on_the_results": {"notes": ["The least direct gap is only 1.20 eV in r²SCAN+rVV10, whose gaps are usually too narrow, so the electronic permittivity and the figures that grow with it may be too large. In our tests r²SCAN's ε∞ was 7% above measurement in GaAs, but 29% in Cu₂O, whose band edge has d states.", "Of the 10.6 that the ions add to the mean permittivity, 9.21 comes from the vibration at 103 cm⁻¹ (kinetic energy 69% Sb and 31% Ba) and 1.44 from that at 43 cm⁻¹ (67% Au, 23% Ba and 10% Sb). The polar vibrations' mean frequency, weighted by what each adds and taken over inverse squares, is 80 cm⁻¹.", "The lowest optical vibration's kinetic energy is 67% Au, 23% Ba and 10% Sb, and the highest one's 69% Sb and 31% Ba.", "The structure's symmetry forbids piezoelectricity."], "on_the_method": {"known_error": "In our tests against measurements, in r²SCAN, electronic permittivities over 5, in transition metals' compounds, were typically 16% too high (12 crystals), and static ones from 20 to 40 were 16% off (20, mostly measured at room temperature)."}}, "run_times": {"this_property": ["r²SCAN+rVV10 finite-difference Γ-point phonons with their ground state (4 atoms, 6×6×6 k-mesh): 13 s on 16 vCPUs (AMD EPYC).", "r²SCAN DFPT permittivity and Born charges with their ground state (4 atoms, 6×6×6 k-mesh, 12×12×12 k-mesh for the density and further k-points of its own for the field's response): 96 s on 4 vCPUs (AMD EPYC).", "Together these used 9.9 vCPU-minutes."]}}